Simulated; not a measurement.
{"formula": "NaLi2YBi2", "space_group": "P-3m1", "property": "refractive index and optical absorption", "method": {"name": "r²SCAN by independent particles, moved to HSE06's gap, without excitons, local fields, phonons or spin–orbit coupling", "program": "dft", "known_error": "In our test on PbTe, whose gap spin–orbit coupling nearly closes, this method falsely made it a solar cell of 28% efficiency."}, "notes": ["If p, d or f levels of Bi form a band edge, spin–orbit coupling mixes them, which can brighten a weak or forbidden transition, though not one that parity forbids, and can shrink the spread between polarisations.", "The remaining notes are on the crystal's structure and ground state.", "Without spin–orbit coupling, the gap in r²SCAN of a compound of Pb, Bi or Po can be far wider than the real one, as it is in PbTe and Bi₂Te₃.", "With spin–orbit coupling a gap in r²SCAN is usually too narrow, so it needn't be nearer the real one than the gap without."], "caution": "Some of these results are doubtful; see the notes after them.", "structure": {"cell": {"a": 4.717, "c": 7.534}, "sites": [["Na", "1a", 0, 0, 0], ["Li", "2d", "1/3", "2/3", 0.1667], ["Y", "1b", 0, 0, 0.5], ["Bi", "2d", "1/3", "2/3", 0.7387]], "relaxed_in": "r²SCAN", "starting_structure": "a calculated one, made by putting other elements into a structure from the Materials Project or the Crystallography Open Database and relaxing it with the learned potential PET-OMat"}, "values": {"refractive_index_at_long_wavelengths": 3.64, "electronic_permittivity": 13.3, "refractive_index_at_589_nm": 4.32, "refractive_index_at_589_nm_by_polarisation": {"across c": 4.55, "along c": 3.85}, "birefringence_at_long_wavelengths": 0.005, "birefringence_at_589_nm": 0.707, "abbe_number": null, "onset_of_direct_absorption_at_1_per_μm_eV": 1.19, "onset_above_band_gap_eV": 0.96, "onset_of_direct_absorption_at_10_per_μm_eV": 1.55, "direct_absorption_at_589_nm_per_μm": 47, "efficiency_of_an_ideal_solar_cell_0.5_μm_thick_by_direct_absorption_percent": 1.1}, "ground_state": {"method": "r²SCAN", "program": "dft", "energy_above_hull_meV_per_atom": 0, "magnetic_order": "none"}, "notes_on_the_results": {"notes": ["Spin–orbit coupling takes much of HSE06's gap, so this spectrum, which lacks it, may be far from the real one.", "Every transition is moved up by 0.15 eV, which makes the least direct gap 1.00 eV, as in HSE06. The band gap in HSE06 is 0.23 eV, and without phonons nothing is absorbed between the two.", "The transition across r²SCAN's least direct gap, at Γ, is weak: its Kane energy 2|p|²/m is 0.53 eV, as a mean over polarisations (0.00 across c and 1.6 along c). The first transition at that point whose mean Kane energy is 1 eV or more lies 0.44 eV higher.", "Some polarisation reaches 1 per μm at 1.06 eV, and at 1.38 eV all of them do, a spread of 0.32 eV. By axis, it is first reached at 1.38 eV across c and 1.06 eV along c.", "Up to 8 eV, the mean ε₂, smoothed by 0.1 eV, has a peak of 18 at 2.1 eV.", "Light of 589 nm lies above the direct gap, so the index there is the real part of a complex one, which we haven't tested and which can change fast with the wavelength. The mean index doesn't rise from 656 nm to 486, where it is 4.71 and 3.28, so it has no Abbe number.", "Sunlight (AM1.5G) offers 69.0 mA/cm² above the band gap of 0.23 eV, of which a film 500 nm thick on a mirror, with no reflection at its front, absorbs 41.9 by direct transitions. With only the radiative loss of a perfect absorber with that gap, a film's efficiency would be 1.1%. With so indirect a gap a real film also absorbs with a phonon's help, as silicon does, and could be far more efficient.", "Spin–orbit coupling, which is left out, leaves little or no band gap, and may move the onsets too. A solar cell's efficiency could be far from this one.", "The onsets share the error of HSE06's gap. In our tests on 27 semiconductors to which it gave under 1 eV, HSE06 missed the measured gap by 0.2 eV on average.", "The remaining notes are on the crystal's structure and ground state.", "Spin–orbit coupling takes the ground state's density of states at the Fermi level from 0.00 to 0.07 per eV per atom."]}, "run_times": {"this_property": ["HSE06 single point (6 atoms, 144 k-points): 22 s on 16 vCPUs (Intel Xeon).", "r²SCAN single point with independent-particle optics (6 atoms, 288 k-points, 61 bands, k·p interpolation between the k-points): 32 s on 4 vCPUs (Intel Xeon).", "r²SCAN single point with independent-particle optics (6 atoms, 288 k-points, 1 k-point for the optics, 15 empty bands): 10 s on 4 vCPUs (Intel Xeon).", "Together these used 8.7 vCPU-minutes."]}}